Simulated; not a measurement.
{"formula": "SrYAgS3", "space_group": "Cmcm", "property": "effective masses", "method": {"name": "r²SCAN without spin–orbit coupling or phonons, as the bare bands' conductivity masses, averaged over each edge's carriers at 300 K", "program": "The DFT code and BoltzTraP2 26.3.1", "known_error": "In our tests against HSE06 with spin–orbit coupling, r²SCAN's mean masses were 8% off for the electrons of 12 semiconductors and 13% off for the holes of nine, which were mostly too light."}, "notes": ["A carrier's mass is the harmonic mean over directions.", "The distance to the next band is the least at one k-point, among the states within 0.1 eV of the edge.", "Coordinates of k are in the reciprocal axes of the conventional cell.", "The remaining notes are on the crystal's structure and ground state.", "r²SCAN puts Cu's and Ag's filled d levels too high, so such a compound's gap is typically 0.6 to 1.1 eV too narrow, and can close."], "caution": "The crystal's structure or ground state is in some doubt; see the notes after the results.", "values": {"electron_mass_mₑ": 0.78, "electron_masses_by_direction_mₑ": {"along a": 0.47, "along b": 1.1, "along c": 1.3}, "electron_density_of_states_mass_mₑ": 0.83, "effective_density_of_conduction_states_at_300_K_per_cm3": 1.9e+19, "conduction_bottom_at": "zone-boundary point k = (0, 1, 0)", "distance_to_the_next_conduction_band_eV": 0.21, "hole_mass_mₑ": 1.1, "hole_masses_by_direction_mₑ": {"along a": 0.81, "along c": 0.95, "along b": 1.9}, "hole_density_of_states_mass_mₑ": 1.5, "effective_density_of_valence_states_at_300_K_per_cm3": 4.8e+19, "valence_top_at": "Γ", "distance_to_the_next_valence_band_eV": 0.0}, "structure": {"cell": {"a": 4.043, "b": 13.286, "c": 10.312}, "sites": [["Ag", "4c", 0, 0.4731, 0.25], ["Sr", "4c", 0, 0.7509, 0.25], ["Y", "4a", 0, 0, 0], ["S", "4c", 0, 0.0874, 0.25], ["S", "8f", 0, 0.3619, 0.0562]], "relaxed_in": "r²SCAN", "starting_structure": "a calculated one from the Open Quantum Materials Database"}, "ground_state": {"method": "r²SCAN", "program": "dft", "energy_above_hull_meV_per_atom": 29, "magnetic_order": "none"}, "notes_on_the_results": {"notes": ["The remaining notes are on the crystal's structure and ground state.", "Another structure of this formula, one from OQMD in space group C2/m, lies 26 meV per atom below the crystal."]}, "run_times": {"this_property": ["r²SCAN single point with band energies, 2 runs (12 atoms, 48 k-points): 16 s (bands at 50 k-points) and 18 s (bands at 42 k-points) on 4 vCPUs (AMD EPYC).", "r²SCAN single point with band energies, 4 runs (12 atoms, 48 k-points): from 10 s (bands at 157 k-points) to 17 s (bands at 320 k-points) on 16 vCPUs (AMD EPYC), summing to 52 s.", "BoltzTraP2, band interpolation and Boltzmann transport (12 atoms, 6 bands, 459 irreducible k-points): 24 s on 4 vCPUs (Intel Xeon).", "Together these used 18 vCPU-minutes."]}}